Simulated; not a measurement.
{"formula": "Fe2Al3Si", "space_group": "Fd-3m", "property": "altermagnetism and spin splitting", "method": {"name": "r²SCAN", "program": "dft", "known_error": "Its classing of a given order agreed with a second analysis for all 137 antiferromagnets in our tests, so it is as sure as the calculated order and structure."}, "notes": ["The remaining notes are on the crystal's structure and ground state.", "r²SCAN puts the magnetic metals Cr, Fe and Co too low in energy beside many of their compounds, so one that has been made can seem unstable, most of all where that element is among its competing phases.", "r²SCAN can give a metal moments that are too large, or that the real one lacks, and can choose the wrong order."], "values": {"is_altermagnet": false, "largest_spin_moment_within_a_sphere_μB": 1.27, "best_other_order_less_best_altermagnet_meV_per_magnetic_atom": -25}, "structure": {"origin_choice": 2, "cell": {"a": 10.727}, "sites": [["Fe", "32e", 0.2148, 0.2148, 0.2148], ["Al", "48f", 0.4232, 0.125, 0.125], ["Si", "16c", 0, 0, 0]], "relaxed_in": "r²SCAN", "starting_structure": "a calculated one from the Materials Project"}, "ground_state": {"method": "r²SCAN", "program": "dft", "energy_above_hull_meV_per_atom": 8, "magnetic_order": "antiferromagnetic"}, "notes_on_the_results": {"notes": ["In the calculated order, spins are parallel out to 2.72 Å, and opposed in all of the Fe–Fe pairs at 3.87 Å and in all at 4.73 Å. The real crystal's pattern can be another.", "It isn't an altermagnet, since an inversion takes one spin's atoms to the other's, which makes the two spins' bands the same at every k-point. Of the orders that were searched, the best altermagnet lies 25 meV per Fe higher. That compares the best order of each sort on the structure and k-points of the search's rougher runs, and so leaves out what each gains by relaxing."]}}